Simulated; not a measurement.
{"formula": "Ni3RhAl4", "space_group": "P4/mmm", "property": "phonon spectrum", "method": {"name": "harmonic phonons by finite displacements in r²SCAN", "program": "The DFT code for the forces and phonopy 4.13 for the interpolation, with our own scripts for the force constants and sums", "known_error": "In our tests on crystals that r²SCAN makes metals without moments, the entropy at 298 K was typically 2% from the measured one and at worst 13% too low (13 crystals), the highest optical frequency at Γ, without any longitudinal shift, typically 4% and at worst 14% (14), and the zone's boundary wasn't tested."}, "notes": ["The force constants are from frozen waves at 10 distinct wavevectors, on a superlattice that is at least 11 Å across.", "The electrons are smeared by 0.15 eV, which weakens any anomaly that comes from the Fermi surface.", "The sums over the modes are given whether or not the crystal survives to each temperature, and leave out anharmonicity, thermal expansion and the electrons' part.", "The k-points can move a metal's low modes far: in our tests a denser mesh raised one by half in one metal, and made a large imaginary one real in another.", "An instability that the Fermi surface causes between the calculated wavevectors could be missed, as could a weak one to a uniform strain.", "The Debye temperature is that of a Debye spectrum with the same mean frequency, and can lie far from the usual one, which rests on the sound waves.", "The dispersion's lines are in the reciprocal axes of the conventional cell, and run from Γ up to the wave that doubles the primitive cell. A point with * is interpolated, which is least sure for the lowest branches, and can make a real mode imaginary."], "structure": {"cell": {"a": 2.901, "c": 11.532}, "sites": [["Ni", "1a", 0, 0, 0], ["Ni", "2g", 0, 0, 0.2456], ["Rh", "1b", 0, 0, 0.5], ["Al", "2h", 0.5, 0.5, 0.1223], ["Al", "2h", 0.5, 0.5, 0.3668]], "relaxed_in": "r²SCAN", "starting_structure": "a calculated one from the Alexandria database"}, "values": {"has_imaginary_modes": false, "highest_frequency_cm-1": 402, "optical_frequencies_at_gamma_cm-1": [111, 111, 124, 124, 133, 155, 166, 166, 214, 274, 274, 287, 287, 296, 296, 302, 302, 302, 339, 345, 402], "frequencies_at_zone_boundary_cm-1": {"Z": [59, 59, 67, 67, 81, 88, 149, 149, 159, 159, 196, 199, 275, 275, 285, 285, 299, 299, 300, 300, 310, 316, 373, 392], "M": [128, 128, 146, 146, 155, 155, 164, 178, 182, 193, 214, 214, 266, 306, 316, 337, 337, 345, 345, 353, 353, 353, 355, 355], "A": [130, 130, 140, 140, 158, 158, 167, 173, 182, 184, 214, 214, 276, 283, 334, 337, 337, 344, 344, 348, 353, 353, 354, 354], "X": [130, 141, 148, 149, 153, 167, 170, 175, 176, 185, 192, 219, 264, 269, 272, 277, 281, 324, 335, 350, 359, 363, 364, 389], "R": [139, 145, 148, 149, 154, 157, 164, 175, 187, 189, 192, 209, 264, 268, 272, 281, 292, 304, 349, 350, 357, 360, 364, 388]}, "dispersion_cm-1": {"(ζ, 0, 0)": {"ζ = 0": [0, 0, 0, 111, 111, 124, 124, 133, 155, 166, 166, 214, 274, 274, 287, 287, 296, 296, 302, 302, 302, 339, 345, 402], "ζ = 1/8*": [61, 62, 84, 88, 103, 120, 135, 161, 162, 170, 170, 198, 272, 285, 291, 292, 298, 299, 299, 306, 315, 340, 342, 394], "ζ = 1/4*": [80, 102, 111, 116, 142, 144, 158, 158, 170, 175, 180, 190, 269, 279, 285, 290, 292, 319, 325, 326, 331, 339, 353, 380], "ζ = 3/8*": [112, 129, 140, 144, 148, 159, 166, 172, 178, 180, 189, 207, 265, 272, 276, 281, 284, 323, 336, 342, 349, 354, 366, 381], "ζ = 1/2": [130, 141, 148, 149, 153, 167, 170, 175, 176, 185, 192, 219, 264, 269, 272, 277, 281, 324, 335, 350, 359, 363, 364, 389]}, "(ζ, ζ, 0)": {"ζ = 0": [0, 0, 0, 111, 111, 124, 124, 133, 155, 166, 166, 214, 274, 274, 287, 287, 296, 296, 302, 302, 302, 339, 345, 402], "ζ = 1/8*": [55, 82, 94, 107, 121, 122, 128, 162, 166, 176, 179, 187, 284, 292, 295, 296, 296, 303, 303, 311, 312, 339, 339, 388], "ζ = 1/4": [84, 118, 119, 130, 136, 147, 159, 166, 177, 178, 179, 196, 282, 307, 315, 317, 317, 321, 323, 324, 329, 332, 341, 368], "ζ = 3/8*": [113, 133, 142, 147, 149, 154, 158, 170, 171, 186, 204, 208, 270, 310, 321, 328, 332, 337, 339, 345, 345, 347, 352, 357], "ζ = 1/2": [128, 128, 146, 146, 155, 155, 164, 178, 182, 193, 214, 214, 266, 306, 316, 337, 337, 345, 345, 353, 353, 353, 355, 355]}, "(0, 0, ζ)": {"ζ = 0": [0, 0, 0, 111, 111, 124, 124, 133, 155, 166, 166, 214, 274, 274, 287, 287, 296, 296, 302, 302, 302, 339, 345, 402], "ζ = 1/8*": [16, 16, 23, 104, 104, 126, 130, 130, 162, 165, 165, 213, 274, 274, 287, 287, 296, 296, 302, 302, 302, 333, 352, 401], "ζ = 1/4*": [32, 32, 46, 91, 91, 114, 138, 138, 163, 163, 175, 211, 274, 274, 286, 286, 297, 297, 301, 301, 305, 326, 362, 399], "ζ = 3/8*": [47, 47, 66, 78, 78, 101, 145, 145, 161, 161, 187, 206, 275, 275, 285, 285, 298, 298, 301, 301, 308, 319, 370, 395], "ζ = 1/2": [59, 59, 67, 67, 81, 88, 149, 149, 159, 159, 196, 199, 275, 275, 285, 285, 299, 299, 300, 300, 310, 316, 373, 392]}}, "density_of_states": {"bin_width_cm-1": 25, "percent_of_modes": [0, 0, 1, 2, 5, 13, 16, 9, 3, 0, 3, 12, 12, 13, 9, 2, 0]}, "mean_frequency_cm-1": 238, "mean_frequency_by_element_cm-1": {"Ni": 167, "Rh": 178, "Al": 305}, "debye_temperature_of_the_mean_frequency_K": 456, "widest_gap_cm-1": 45, "branch_groups": [{"branches": 12, "range_cm-1": [0, 219], "kinetic_energy_percent": {"Ni": 68, "Rh": 23}}, {"branches": 12, "range_cm-1": [264, 402], "kinetic_energy_percent": {"Al": 91}}], "zero_point_energy_meV_per_atom": 44.2, "vibrational_free_energy_meV_per_atom": {"50 K": 44, "100 K": 42, "200 K": 30, "298 K": 9, "600 K": -98, "1000 K": -298}, "vibrational_entropy_J_per_K_mol_atoms": {"50 K": 1.2, "100 K": 6.0, "200 K": 16.8, "298 K": 25.1, "600 K": 41.5, "1000 K": 54.0}, "isochoric_heat_capacity_J_per_K_mol_atoms": {"50 K": 3.5, "100 K": 11.2, "200 K": 19.4, "298 K": 22.1, "600 K": 24.2, "1000 K": 24.7}, "isochoric_specific_heat_at_298_K_J_per_g_K": 0.457, "mean_on_site_force_constant_N_per_m": {"Ni": 108, "Rh": 214, "Al": 154}, "rms_displacement_along_one_axis_at_298_K_Å": {"Ni": 0.078, "Rh": 0.059, "Al": 0.069}, "rms_displacement_along_one_axis_at_0_K_Å": {"Ni": 0.044, "Rh": 0.032, "Al": 0.047}, "rms_displacement_by_axis_at_298_K_Å": {"Ni": {"c": 0.076, "perpendicular to c": 0.08}, "Rh": {"c": 0.064, "perpendicular to c": 0.055}, "Al": {"c": 0.068, "perpendicular to c": 0.07}}}, "ground_state": {"method": "r²SCAN", "program": "dft", "energy_above_hull_meV_per_atom": 12, "magnetic_order": "none"}, "notes_on_the_results": {"notes": ["The zone's boundary is listed only where a wave doubles the cell. The softest mode there has 52% of its kinetic energy on Rh, 26% on Ni and 23% on Al, and moves the atoms mostly perpendicular to c. Rh moves furthest."]}, "run_times": {"this_property": ["r²SCAN single point, 15 runs: from 21 s (8 atoms, 1,152 k-points) to 4.3 min (16 atoms, 576 k-points) on 4 vCPUs, summing to 36 min.", "r²SCAN single point, 35 runs: from 28 s (8 atoms, 1,152 k-points) to 8.3 min (32 atoms, 288 k-points) on 16 vCPUs, summing to 93 min.", "r²SCAN single point (16 atoms, 576 k-points): 4 s on one H100 GPU.", "phonopy, phonon spectrum and thermal properties from given force constants (8 atoms): 2 s on 4 vCPUs (AMD EPYC).", "phonopy, phonon density of states from given force constants (8 atoms): 2 s on 4 vCPUs (AMD EPYC).", "phonopy, phonon dispersion from given force constants (8 atoms): 1 s on 4 vCPUs (AMD EPYC).", "Together these used 27 vCPU-hours and 4 s of an H100."]}}